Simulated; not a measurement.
{"formula": "C4H10N8O6Sr", "space_group": "P-1", "property": "band gap", "method": {"name": "HSE06, without phonons or spin–orbit coupling, but for the values that name the coupling", "program": "dft", "known_error": "In our tests on 150 semiconductors to which it gave 1 to 4 eV, HSE06 missed the measured gap by 0.3 eV on average, and was up to about 1 eV too narrow in ionic ones."}, "notes": ["Coordinates of k are in the reciprocal axes of the conventional cell."], "structure": {"cell": {"a": 7.349, "b": 7.444, "c": 11.478, "alpha": 71.66, "beta": 85.15, "gamma": 65.03}, "sites": [["Sr", "2i", 0.1905, 0.2148, 0.4673], ["C", "2i", 0.0096, 0.6945, 0.0546], ["C", "2i", 0.1165, 0.2543, 0.7676], ["C", "2i", 0.4112, 0.4006, 0.9134], ["C", "2i", 0.4406, 0.667, 0.2547], ["O", "2i", -0.0102, 0.0837, 0.3549], ["O", "2i", 0.1761, 0.5532, 0.5079], ["O", "2i", 0.2303, 0.1657, 0.6965], ["O", "2i", 0.3185, 0.7585, 0.3223], ["O", "2i", 0.3857, 0.1502, 0.2781], ["O", "2i", 0.4384, 0.8261, 0.5132], ["N", "2i", 0.0428, 0.5609, 0.2561], ["N", "2i", 0.1177, 0.5342, 0.1447], ["N", "2i", 0.1402, 0.1657, 0.8973], ["N", "2i", 0.2814, 0.932, 0.0676], ["N", "2i", 0.2916, 0.9795, 0.9532], ["N", "2i", 0.311, 0.5566, 0.8188], ["N", "2i", 0.401, 0.5169, 0.7129], ["N", "2i", 0.4315, 0.7464, 0.1266], ["H", "2i", 0.0305, 0.7165, 0.9577], ["H", "2i", 0.1014, 0.81, 0.7142], ["H", "2i", 0.0975, -0.0099, 0.318], ["H", "2i", 0.2333, 0.6228, 0.4365], ["H", "2i", 0.2522, 0.5328, 0.5808], ["H", "2i", 0.3245, 0.2726, 0.2066], ["H", "2i", 0.412, 0.7938, 0.4415], ["H", "2i", 0.3779, 0.3849, 0.0085], ["H", "2i", 0.4184, 0.7235, 0.5862], ["H", "2i", 0.4786, 0.9366, 0.7381]], "relaxed_in": "r²SCAN+rVV10", "starting_structure": "a measured one from the Crystallography Open Database"}, "values": {"band_gap_eV": 2.93, "gap_type": "indirect", "valence_top_at": "zone-boundary point k = (0, 0.5, 0)", "conduction_bottom_at": "zone-boundary point k = (0.5, 0.5, 0.5)", "least_direct_gap_eV": 2.99, "least_direct_gap_at": "zone-boundary point k = (0.5, 0.5, 0.5)", "band_gap_with_spin_orbit_eV": 2.93}, "ground_state": {"method": "r²SCAN+rVV10", "program": "dft", "energy_above_hull_meV_per_atom": 248, "band_gap_eV": 2.03, "magnetic_order": "none"}, "notes_on_the_results": {"notes": ["Spin–orbit coupling doesn't change the gap in r²SCAN on this structure, and so is taken not to change HSE06's."]}, "run_times": {"this_property": ["HSE06 single point with band energies (58 atoms, 18 k-points, bands at 7 k-points): 36 s on 32 vCPUs (AMD EPYC).", "r²SCAN single point, 2 runs (58 atoms): 7 s (18 k-points) and 23 s (75 k-points) on 16 vCPUs (AMD EPYC).", "r²SCAN single point with band energies, 2 runs (58 atoms, 18 k-points): 45 s (bands at 92 k-points) and 55 s (bands at 67 k-points) on 16 vCPUs (AMD EPYC).", "r²SCAN+SOC single point with band energies (58 atoms, 18 k-points, with a search for the band edges over many further k-points): 39 s on 16 vCPUs (AMD EPYC).", "Together these used 64 vCPU-minutes.", "Of these, the runs added for a study of the band edges with spin–orbit coupling (methods run: r²SCAN, r²SCAN+SOC) used 45 vCPU-minutes.", "A calculation may also rest on runs that weren't added for it."]}}